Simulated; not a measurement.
{"series": "on bare wurtzite ZnO(10-10): a precursor of Zr dissociates at its bond to NMe₂", "what_changes": "the rest of the precursor", "about": "These values are gathered from the members' own records, and the series may have further members that aren't given here. A pair of members is compared in the methods that have both. The methods disagree on it if two put it in opposite orders, each by more than any stated margin, and it's otherwise too close to tell if one is within that margin. Signs are counted likewise. A percentage is null where the mean size is within the margin. Agreement between methods doesn't show that they're right.", "quantities": [{"quantity": "the adsorption energy, in eV", "methods_and_checks": ["Plane-wave PAW DFT on slabs in the DFT code, with no zero-point terms. A learned potential proposed the structures, r²SCAN+rVV10 converged them, and any other method is a single point on those. This sort of step missed our check against measurements. Against 2 measured activation energies of water's and methanol's sticking on Si(001), with zero-point terms added, r²SCAN+rVV10 was off by 0.45 eV on average (123% of their mean size), and too low in each. On the same structures the error was 0.27 eV (74%) in HSE06-D3(BJ), 0.33 eV (92%) in rev-vdW-DF2, 0.15 eV (40%) in RPBE. An apparent activation energy of sticking is only a rough measure of the saddle's energy from the gas. No precursor was checked. RPBE has no dispersion term, so can put a state that dispersion binds, as it does a large adsorbed molecule, far too high. The methods' agreement is therefore also counted without it."], "members": [{"member": "Zr(NMe₂)₄", "note": "Its own record lists a doubt. Its path starts with one bond already parted, for which no saddle was located.", "r²SCAN+rVV10": -4.16, "HSE06-D3(BJ)": -3.98, "rev-vdW-DF2": -3.49, "RPBE": -0.52}, {"member": "ZrCp(NMe₂)₃", "note": "Its own record lists a doubt. Its path starts with one bond already parted, for which no saddle was located. A deeper minimum, in which a bond had already parted, isn't counted. Its path starts with a bond already parted, so its barrier may be only a later part's.", "r²SCAN+rVV10": -3.15, "HSE06-D3(BJ)": -3.16, "rev-vdW-DF2": -2.58, "RPBE": -0.01}], "agreement": {"margin": 0.03, "all methods but RPBE": {"on_each_member's_sign": {"agree": 2, "disagree": 0}, "on_each_pair's_order": {"agree": 1, "disagree": 0}}, "all methods": {"on_each_member's_sign": {"agree": 1, "disagree": 0, "too_close_to_tell": 1}, "on_each_pair's_order": {"agree": 1, "disagree": 0}}, "HSE06-D3(BJ) against r²SCAN+rVV10": {"on_each_member's_sign": {"agree": 2, "disagree": 0}, "on_each_pair's_order": {"agree": 1, "disagree": 0}, "mean_difference": 0.085, "mean_absolute_difference_as_percent_of_the_mean_size": 2.6, "mean_absolute_difference_in_changes_between_members_as_percent_of_their_mean_size": 18.8}, "rev-vdW-DF2 against r²SCAN+rVV10": {"on_each_member's_sign": {"agree": 2, "disagree": 0}, "on_each_pair's_order": {"agree": 1, "disagree": 0}, "mean_difference": 0.62, "mean_absolute_difference_as_percent_of_the_mean_size": 17.0, "mean_absolute_difference_in_changes_between_members_as_percent_of_their_mean_size": 9.9}, "RPBE against r²SCAN+rVV10": {"on_each_member's_sign": {"agree": 1, "disagree": 0, "too_close_to_tell": 1}, "on_each_pair's_order": {"agree": 1, "disagree": 0}, "mean_difference": 3.39, "mean_absolute_difference_as_percent_of_the_mean_size": 92.7, "mean_absolute_difference_in_changes_between_members_as_percent_of_their_mean_size": 49.5}}}, {"quantity": "the reaction energy, in eV", "methods_and_checks": ["Plane-wave PAW DFT on slabs in the DFT code, with no zero-point terms. A learned potential proposed the structures, r²SCAN+rVV10 converged them, and any other method is a single point on those. This sort of step missed our check against measurements. Against 2 measured activation energies of water's and methanol's sticking on Si(001), with zero-point terms added, r²SCAN+rVV10 was off by 0.45 eV on average (123% of their mean size), and too low in each. On the same structures the error was 0.27 eV (74%) in HSE06-D3(BJ), 0.33 eV (92%) in rev-vdW-DF2, 0.15 eV (40%) in RPBE. An apparent activation energy of sticking is only a rough measure of the saddle's energy from the gas. No precursor was checked. RPBE has no dispersion term, so can put a state that dispersion binds, as it does a large adsorbed molecule, far too high. The methods' agreement is therefore also counted without it."], "members": [{"member": "Zr(NMe₂)₄", "note": "Its own record lists a doubt.", "r²SCAN+rVV10": -4.45, "HSE06-D3(BJ)": -4.35, "rev-vdW-DF2": -3.89, "RPBE": -1.23}, {"member": "ZrCp(NMe₂)₃", "note": "Its own record lists a doubt. A deeper minimum, in which a bond had already parted, isn't counted. Its path starts with a bond already parted, so its barrier may be only a later part's.", "r²SCAN+rVV10": -4.12, "HSE06-D3(BJ)": -4.09, "rev-vdW-DF2": -3.54, "RPBE": -0.81}], "agreement": {"margin": 0.03, "all methods but RPBE": {"on_each_member's_sign": {"agree": 2, "disagree": 0}, "on_each_pair's_order": {"agree": 1, "disagree": 0}}, "all methods": {"on_each_member's_sign": {"agree": 2, "disagree": 0}, "on_each_pair's_order": {"agree": 1, "disagree": 0}}, "HSE06-D3(BJ) against r²SCAN+rVV10": {"on_each_member's_sign": {"agree": 2, "disagree": 0}, "on_each_pair's_order": {"agree": 1, "disagree": 0}, "mean_difference": 0.065, "mean_absolute_difference_as_percent_of_the_mean_size": 1.5, "mean_absolute_difference_in_changes_between_members_as_percent_of_their_mean_size": 21.2}, "rev-vdW-DF2 against r²SCAN+rVV10": {"on_each_member's_sign": {"agree": 2, "disagree": 0}, "on_each_pair's_order": {"agree": 1, "disagree": 0}, "mean_difference": 0.57, "mean_absolute_difference_as_percent_of_the_mean_size": 13.3, "mean_absolute_difference_in_changes_between_members_as_percent_of_their_mean_size": 6.1}, "RPBE against r²SCAN+rVV10": {"on_each_member's_sign": {"agree": 2, "disagree": 0}, "on_each_pair's_order": {"agree": 1, "disagree": 0}, "mean_difference": 3.27, "mean_absolute_difference_as_percent_of_the_mean_size": 76.2, "mean_absolute_difference_in_changes_between_members_as_percent_of_their_mean_size": 27.3}}}]}